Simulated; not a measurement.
{"formula": "VS3", "space_group": "P2_1/m", "property": "effective masses", "method": {"name": "r²SCAN+rVV10 without spin–orbit coupling or phonons, as the bare bands' conductivity masses, averaged over each edge's carriers at 300 K", "program": "The DFT code and BoltzTraP2 26.3.1", "known_error": "We have no test on magnets, whose masses depend strongly on the functional."}, "notes": ["The layers lie in the ab plane.", "A carrier's mass is the harmonic mean over directions.", "The distance to the next band is the least at one k-point, among the states within 0.1 eV of the edge.", "The masses are averaged over magnetic domains.", "The moments are held in their order, which a real crystal may have lost at 300 K. Another order, even of nearly the same energy, can halve or double a heavy mass.", "The remaining notes are on the crystal's structure and ground state.", "Without a U, the gap in r²SCAN+rVV10 of a compound with moments on an open d shell can be several times too narrow.", "r²SCAN+rVV10 can choose the wrong magnetic order, or give one to a crystal that really has none."], "caution": "Some of these results are doubtful; see the notes after them.", "values": {"electron_mass_mₑ": 1.1, "electron_masses_by_direction_mₑ": {"along a": 0.6, "along b": 0.98, "normal to the ab plane": 19}, "electron_mass_within_layers_mₑ": 0.74, "electron_density_of_states_mass_mₑ": 2.4, "effective_density_of_conduction_states_at_300_K_per_cm3": 9.3e+19, "distance_to_the_next_conduction_band_of_its_spin_eV": 0.02, "hole_mass_mₑ": 1.8, "hole_masses_by_direction_mₑ": {"normal to the ab plane": 1.3, "along b": 1.4, "along a": 4.6}, "hole_mass_within_layers_mₑ": 2.1, "hole_density_of_states_mass_mₑ": 2.2, "effective_density_of_valence_states_at_300_K_per_cm3": 8e+19, "distance_to_the_next_valence_band_of_its_spin_eV": 0.28}, "structure": {"cell": {"a": 4.859, "b": 3.341, "c": 8.851, "beta": 97.57}, "sites": [["V", "2e", 0.2143, 0.25, 0.3495], ["S", "2e", 0.0349, 0.25, 0.8182], ["S", "2e", 0.6263, 0.25, 0.8242], ["S", "2e", 0.7382, 0.25, 0.4535]], "relaxed_in": "r²SCAN+rVV10", "starting_structure": "a calculated one from the Alexandria database"}, "ground_state": {"method": "r²SCAN+rVV10", "program": "dft", "energy_above_hull_meV_per_atom": 23, "magnetic_order": "antiferromagnetic"}, "notes_on_the_results": {"notes": ["The gap of these bands, 0.46 eV, is well under HSE06's, 1.54, but HSE06 can overstate the gaps of such compounds, so either may be the nearer.", "The real crystal may be a metal, without these band edges.", "The magnetic cell is twice as large as the crystal's primitive cell. That folds the bands, so the next band can be the same one, brought from another wavevector.", "The remaining notes are on the crystal's structure and ground state.", "Learned potentials relaxed some other structures of this formula and put them higher, and DFT didn't calculate them, so one may still be lower."]}, "run_times": {"this_property": ["r²SCAN+rVV10 single point with band energies, 6 runs (16 atoms, 160 k-points, spin-polarised): from 9 s (bands at 1 k-point) to 42 s (bands at 320 k-points) on 16 vCPUs (AMD EPYC), summing to 2.6 min.", "BoltzTraP2, band interpolation and Boltzmann transport (16 atoms, 10 bands, 626 irreducible k-points): 12 s on 4 vCPUs (AMD EPYC).", "Together these used 43 vCPU-minutes."]}}